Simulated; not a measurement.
{"formula": "RbAg3HfSe4", "space_group": "P-43m", "property": "effective masses", "method": {"name": "r²SCAN+rVV10 without spin–orbit coupling or phonons, as the bare bands' conductivity masses, averaged over each edge's carriers at 300 K", "program": "The DFT code and BoltzTraP2 26.3.1", "known_error": "In our tests against HSE06 with spin–orbit coupling, r²SCAN's mean masses were 8% off for the electrons of 12 semiconductors and 13% off for the holes of nine, which were mostly too light."}, "notes": ["The distance to the next band is the least at one k-point, among the states within 0.1 eV of the edge.", "Spin–orbit coupling splits a degenerate valence top, and in our tests on nine cubic crystals made the holes' density-of-states mass 1.8 times lighter.", "The remaining notes are on the crystal's structure and ground state.", "r²SCAN+rVV10 puts Cu's and Ag's filled d levels too high, so such a compound's gap is typically 0.6 to 1.1 eV too narrow, and can close."], "values": {"electron_mass_mₑ": 0.3, "electron_density_of_states_mass_mₑ": 0.29, "effective_density_of_conduction_states_at_300_K_per_cm3": 4e+18, "conduction_bottom_at": "Γ", "distance_to_the_next_conduction_band_eV": 1.34, "hole_mass_mₑ": 0.85, "hole_density_of_states_mass_mₑ": 2.1, "effective_density_of_valence_states_at_300_K_per_cm3": 7.7e+19, "valence_top_at": "R", "distance_to_the_next_valence_band_eV": 0.0}, "structure": {"cell": {"a": 6.51}, "sites": [["Rb", "1a", 0, 0, 0], ["Ag", "3c", 0, 0.5, 0.5], ["Hf", "1b", 0.5, 0.5, 0.5], ["Se", "4e", 0.2782, 0.2782, 0.2782]], "relaxed_in": "r²SCAN+rVV10", "starting_structure": "a calculated one from the Open Quantum Materials Database"}, "ground_state": {"method": "r²SCAN+rVV10", "program": "dft", "energy_above_hull_meV_per_atom": 97, "magnetic_order": "none"}, "notes_on_the_results": {"notes": ["Three bands meet at the valence top, to within 5 meV."]}, "run_times": {"this_property": ["r²SCAN+rVV10 single point with band energies (9 atoms, 32 k-points, bands at 19 k-points): 15 s on 4 vCPUs (Intel Xeon).", "r²SCAN+rVV10 single point with band energies, 5 runs (9 atoms, 32 k-points): from 5 s (bands at 64 k-points) to 33 s (bands at 320 k-points) on 16 vCPUs, summing to 87 s.", "BoltzTraP2, band interpolation and Boltzmann transport (9 atoms, 4 bands, 245 irreducible k-points): 6 s on 4 vCPUs (AMD EPYC).", "Together these used 25 vCPU-minutes."]}}